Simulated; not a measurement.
{"formula": "La2RhIrGe2", "space_group": "Pmc2_1", "property": "relaxed structure and formation energy", "method": {"name": "r²SCAN", "program": "dft", "known_error": "On alloys and other crystals with few anions or none in our tests, it missed measured formation enthalpies by 0.05 eV per atom and volumes by 1.5% on average. Its competing phases and elements may have used any of our builds. Put on one zero, their energies agreed within 0.13 meV per atom in nine of ten, but about one magnetic run in fifty ended in another state."}, "notes": ["A learned potential took the relaxation's first steps, and DFT finished it. No distortion of lower symmetry was looked for, except any that an order of spins or orbitals brings, so the crystal may be unstable against one.", "The values with spin–orbit coupling rest on a further run, with no atom moved. All the others leave it out.", "The hull is built from a list of measured and predicted phases of these elements, in the same method. Most of those were relaxed by a learned potential and then loosely by DFT, which in a few left the potential's cell as it was.", "In our tests the cohesive energies of 22 transition metals missed by 0.4 eV per atom on average, and a compound carries its elements' errors in proportion.", "The states at the Fermi level are averaged over about 0.1 eV.", "A label such as La1 counts that element's sites, in the structure's order.", "The formation energy is relative to double hcp La, fcc Rh, fcc Ir and diamond Ge.", "Our list of phases has no other structure of this formula, so none was compared."], "structure": {"cell": {"a": 4.58, "b": 7.372, "c": 7.378}, "sites": [["La", "2a", 0, 0.0637, 0], ["La", "2b", 0.5, 0.4429, 0.055], ["Rh", "2a", 0, 0.3404, 0.7173], ["Ir", "2b", 0.5, 0.1583, 0.3343], ["Ge", "2a", 0, 0.3338, 0.3545], ["Ge", "2b", 0.5, 0.1614, 0.7001]], "relaxed_in": "r²SCAN", "before_relaxation": {"source": "a guess, made by putting other elements into another crystal's structure, and relaxing or resizing it with learned potentials", "space_group": "Pmc2_1", "cell": {"a": 4.484, "b": 7.53, "c": 7.311}, "sites": [["La", "2a", 0, 0.0622, 0], ["La", "2b", 0.5, 0.4467, 0.0457], ["Rh", "2a", 0, 0.3411, 0.7228], ["Ir", "2b", 0.5, 0.1592, 0.3216], ["Ge", "2a", 0, 0.3308, 0.3532], ["Ge", "2b", 0.5, 0.1627, 0.6944]]}}, "values": {"formation_energy_eV_per_atom": -0.915, "energy_above_hull_meV_per_atom": 49, "cohesive_energy_eV_per_atom": 5.61, "band_gap_eV": 0.0, "states_at_fermi_level_per_eV_per_atom": 0.51, "unenhanced_sommerfeld_coefficient_mJ_per_K2_per_mol_of_atoms": 1.2, "density_g_per_cm3": 9.57, "volume_Å3_per_atom": 20.76, "magnetic_order": "none", "formation_energy_with_spin_orbit_eV_per_atom": -0.912, "band_gap_with_spin_orbit_eV": 0.0, "states_at_fermi_level_with_spin_orbit_per_eV_per_atom": 0.52, "dimensions_of_bonding": 3, "is_polar": true, "nearest_neighbours_Å": {"Ir–Ge": 2.56, "Rh–Ge": 2.61, "La–Rh": 2.92, "La–Ir": 2.94}, "neighbours": {"La1": "2 Rh at 2.92 and 3.38 Å, 4 Ir (2 at 3.07 and 2 at 3.44 Å), 6 Ge at 3.12 to 3.29 Å and 4 La (2 at 3.64 and 2 at 3.81 Å)", "La2": "2 Ir at 2.94 and 3.36 Å, 4 Rh (2 at 3.04 and 2 at 3.47 Å), 6 Ge at 3.11 to 3.34 Å and 4 La (2 at 3.64 and 2 at 3.78 Å)", "Rh": "4 Ge (1 at 2.61, 2 at 2.65 and 1 at 2.68 Å) and 6 La at 2.92 to 3.47 Å", "Ir": "4 Ge (1 at 2.56, 2 at 2.63 and 1 at 2.70 Å) and 6 La at 2.94 to 3.44 Å", "Ge1": "2 Rh at 2.61 and 2.68 Å, 2 Ir at 2.63 Å and 6 La at 3.12 to 3.29 Å", "Ge2": "2 Ir at 2.56 and 2.70 Å, 2 Rh at 2.65 Å and 6 La at 3.11 to 3.34 Å"}, "shortest_distances_of_other_pairs_Å": {"Ge–Ge": 3.66, "Rh–Ir": 3.88}, "lowest_mixture_of_other_formulas": [{"formula": "LaIrGe", "space_group": "P2_13", "share_of_atoms": 0.5, "formation_energy_eV_per_atom": -0.943, "structure_is_by_analogy": true}, {"formula": "LaRhGe", "space_group": "P2_1/c", "share_of_atoms": 0.5, "formation_energy_eV_per_atom": -0.985, "structure_is_from": "Alexandria"}], "energy_above_that_mixture_meV_per_atom": 49}, "notes_on_the_results": {"notes": ["The relaxed crystal is itself among the listed phases, one built by analogy with a form of Ce₂RhIrGe₂.", "No lower state came from starting with parallel or opposed spins."]}, "run_times": {"relaxation_and_ground_state": ["The learned potential PET-MAD, first guess at the structure, which DFT may not use (12 atoms): 12 s on 4 vCPUs (AMD EPYC).", "r²SCAN single point, 6 runs (12 atoms): from 18 s (45 k-points, spin-polarised) to 45 s (350 k-points) on 4 vCPUs (AMD EPYC), summing to 3.0 min.", "r²SCAN single point, 5 runs (spin-polarised, light settings): from 17 s (12 atoms, 128 k-points) to 35 s (24 atoms, 64 k-points) on 16 vCPUs (AMD EPYC), summing to 2.4 min.", "r²SCAN relaxation (12 atoms, 160 k-points, 6 steps): 25 s on 16 vCPUs (AMD EPYC).", "r²SCAN single point with band energies (12 atoms, 180 k-points, bands at 190 k-points): 28 s on 16 vCPUs (AMD EPYC).", "r²SCAN single point with density of states (12 atoms, 108 k-points, 864-point k-mesh for the density of states): 22 s on 16 vCPUs (AMD EPYC).", "r²SCAN+SOC single point with density of states (12 atoms, 108 k-points, 864-point k-mesh for the density of states): 78 s on 16 vCPUs (AMD EPYC).", "Together these used 92 vCPU-minutes."]}}